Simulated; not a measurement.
{"material": "amorphous Si₆₀Al₄₀ oxynitride with 31% N", "family": "silicate glasses and oxynitrides", "design": {"base": "Si", "second": "Al", "second_percent": 40, "third": null, "third_percent": 0, "fourth": null, "fourth_percent": 0, "nitrogen": 31}, "nominal_atomic_percent": {"Al": 15.63, "N": 18.88, "O": 42.03, "Si": 23.45}, "method": "One cell of this glass, which learned potentials quenched from the melt and DFT then relaxed. One cell's values scatter about the glass's. Springs kept the hot anions from pairing. So fast a quench leaves more disorder than a real glass has, and the composition may really crystallise or unmix. VASP then calculated the cells in r²SCAN+rVV10 at one k-point, without spin. A learned potential proposes how the ions follow a strain or a field, and directions in which it slides are pinned. That can leave one cell's modulus a fifth too high. The moduli are Voigt's averages, an upper bound. Neighbours are counted within 1.32 times the cation's usual distance to its three nearest anions, and their means are over the cations. The mean bond length averages each kind of bond's median. The formation energy is from the elements' crystals and molecules, with no correction. The electrons' responses are plain r²SCAN's. The spectrum is of independent electrons on a finer mesh, with the empty bands raised by HSE06's shift. Tauc's line is fitted where α is 30,000 to 200,000 per cm, and no gap is given where it ends well below the cells' lowest transitions. The index is at 633 nm, from ε∞ in a finite field, with that spectrum's dispersion.", "check_against_measurements": {"summary": "Against measurements on dense films and bulk glasses of oxides and oxynitrides, this method's mean error, and its root-mean-square error in a change, were: density 1% low and 5% (45 cases); Young's modulus 18% low and 21% (29 cases); index 1% high and 3% (34 cases); dielectric constant κ 3% low and 37% (76 cases); Tauc gap 13% low and 23% (31 cases, and 1 with no value). Over amorphous materials of all sorts, they were 1% high and 2% for 50 bond lengths, and 1% high and 13% for 53 coordination numbers. No formation energy or thermal conductivity was compared.", "properties": {"density": {"bar": "met", "least_change_taken_as_resolved": "12%"}, "Young's modulus": {"bar": "missed, with an error in a change of 21% (23% among films), against a bar of 11% and 64% for predicting no change", "least_change_taken_as_resolved": "26%"}, "refractive index": {"bar": "missed, with an error in a change of 4.1% among films, against a bar of 3.5% and 19% for predicting no change", "least_change_taken_as_resolved": "7%"}, "dielectric constant κ": {"bar": "missed, with an error in a change of 37% (45% among films), against a bar of 15% and 90% for predicting no change", "least_change_taken_as_resolved": "57%"}, "Tauc gap": {"bar": "missed, with an error in a change of 23%, against a bar of 9% and 39% for predicting no change", "least_change_taken_as_resolved": "26%"}, "mean bond length": {"bar": "missed, with an error in a change of 2.7% among films, against a bar of 2% and 22% for predicting no change", "least_change_taken_as_resolved": "4%"}, "mean coordination number": {"bar": "missed, with an error in a change of 13% (15% among films), against a bar of 10% and 69% for predicting no change", "least_change_taken_as_resolved": "17%"}}}, "atoms_in_the_cell": {"Al": 16, "N": 18, "O": 41, "Si": 22}, "density_g_per_cm3": 2.976, "youngs_modulus_gpa": 170.911, "mean_coordination": 4.158, "mean_bond_length_angstrom": 1.748, "formation_energy_ev_per_atom": -2.415, "static_dielectric_constant": 7.463, "refractive_index": 1.746, "tauc_gap_ev": 5.518, "bulk_modulus_gpa": 120.46, "shear_modulus_gpa": 67.633, "electronic_dielectric_constant": 2.995, "hse06_gap_between_levels_at_gamma_ev": 4.96, "failures": [], "structure_from_the_learned_potential": {"cubic_cell_side_angstrom": 10.309, "positions_angstrom": {"Al": [[0.226, 3.224, 0.282], [3.759, 7.054, 6.356], [7.749, 4.393, 1.237], [1.961, 6.555, 8.456], [1.517, 1.438, 8.257], [1.329, 7.566, 2.139], [3.813, 7.638, 3.597], [2.923, 4.101, 6.751], [6.942, 6.448, 3.406], [9.144, 1.343, 8.298], [7.064, 2.001, 6.866], [0.677, 0.347, 1.862], [8.625, 4.249, 8.361], [1.889, 2.034, 3.634], [6.606, 2.039, 9.848], [9.725, 3.116, 3.294]], "N": [[2.822, 2.593, 7.783], [0.06, 6.405, 8.643], [1.545, 9.939, 5.857], [6.402, 6.264, 9.214], [3.521, 6.073, 4.595], [0.242, 2.34, 4.856], [7.912, 7.963, 7.176], [4.144, 5.028, 0.194], [9.075, 4.481, 10.255], [8.038, 3.479, 2.794], [6.243, 3.723, 0.353], [3.299, 1.118, 4.563], [7.78, 2.577, 8.473], [2.812, 7.498, 9.792], [2.088, 10.05, 8.719], [4.037, 3.658, 5.371], [6.34, 5.011, 4.352], [0.92, 6.515, 3.686]], "O": [[4.497, 2.162, 1.379], [5.83, 2.272, 4.047], [8.468, 7.024, 3.922], [7.763, 0.386, 7.276], [5.18, 3.889, 8.132], [1.896, 3.876, 3.345], [5.672, 7.777, 3.466], [1.451, 9.132, 1.089], [9.5, 10.16, 1.135], [9.159, 9.897, 5.33], [7.471, 9.549, 2.637], [3.809, 9.96, 0.501], [7.76, 2.85, 5.527], [3.149, 5.634, 7.524], [6.608, 9.599, 5.119], [7.157, 6.109, 1.598], [7.204, 0.73, 0.43], [0.204, 1.873, 9.442], [9.993, 3.768, 7.339], [5.274, 1.743, 6.6], [1.272, 4.621, 10.261], [3.047, 6.861, 2.055], [0.199, 2.398, 1.858], [2.528, 8.868, 3.397], [5.121, 1.474, 9.126], [1.502, 4.628, 5.732], [2.272, 7.789, 7.16], [4.484, 4.403, 2.716], [7.611, 8.418, 0.278], [2.381, 1.144, 2.059], [9.579, 4.684, 4.655], [10.246, 8.861, 7.742], [0.098, 1.129, 7.098], [7.783, 5.357, 7.291], [4.95, 10.205, 2.82], [5.452, 6.862, 6.728], [3.926, 8.638, 5.306], [0.126, 6.763, 1.114], [0.641, 0.404, 3.634], [5.144, 7.527, 0.85], [10.061, 6.829, 6.054]], "Si": [[5.493, 4.81, 9.449], [7.967, 9.818, 1.106], [9.785, 6.387, 4.537], [4.67, 4.791, 4.315], [7.865, 9.433, 6.2], [1.486, 9.209, 7.367], [4.724, 3.766, 1.281], [2.538, 9.177, 10.117], [4.556, 2.096, 5.064], [2.817, 9.767, 4.771], [6.177, 9.393, 3.548], [0.18, 0.574, 5.318], [0.05, 3.764, 5.808], [4.456, 2.361, 8.012], [0.03, 5.726, 10.219], [6.821, 6.646, 7.511], [6.632, 7.155, 0.362], [3.764, 6.667, 0.591], [9.565, 7.403, 7.484], [7.042, 3.432, 4.172], [3.937, 0.674, 1.739], [1.971, 5.281, 4.179]]}}, "structure_relaxed_by_dft": {"cubic_cell_side_angstrom": 10.299, "positions_angstrom": {"Al": [[0.229, 3.226, 0.292], [3.755, 7.059, 6.35], [7.732, 4.381, 1.234], [1.963, 6.555, 8.449], [1.508, 1.446, 8.254], [1.337, 7.558, 2.144], [3.816, 7.633, 3.594], [2.922, 4.105, 6.748], [6.945, 6.442, 3.405], [9.135, 1.338, 8.283], [7.052, 1.99, 6.857], [0.681, 0.337, 1.857], [8.619, 4.232, 8.356], [1.869, 2.04, 3.605], [6.59, 2.024, 9.84], [9.685, 3.101, 3.302]], "N": [[2.813, 2.587, 7.759], [0.068, 6.401, 8.636], [1.537, 9.92, 5.837], [6.4, 6.257, 9.207], [3.522, 6.074, 4.603], [0.234, 2.338, 4.848], [7.904, 7.947, 7.158], [4.138, 5.025, 0.192], [9.062, 4.478, 10.246], [8.01, 3.464, 2.784], [6.231, 3.712, 0.348], [3.286, 1.125, 4.541], [7.766, 2.566, 8.472], [2.813, 7.497, 9.782], [2.091, 10.048, 8.705], [4.04, 3.66, 5.375], [6.347, 5.017, 4.37], [0.928, 6.505, 3.684]], "O": [[4.494, 2.168, 1.406], [5.819, 2.273, 4.041], [8.468, 7.029, 3.917], [7.768, 0.382, 7.273], [5.169, 3.879, 8.119], [1.921, 3.869, 3.335], [5.672, 7.763, 3.462], [1.451, 9.122, 1.085], [9.49, 10.166, 1.126], [9.148, 9.883, 5.311], [7.469, 9.529, 2.641], [3.814, 9.948, 0.503], [7.752, 2.836, 5.52], [3.144, 5.633, 7.521], [6.596, 9.6, 5.122], [7.152, 6.097, 1.599], [7.169, 0.719, 0.447], [0.195, 1.879, 9.436], [9.986, 3.764, 7.335], [5.263, 1.725, 6.591], [1.272, 4.621, 10.254], [3.049, 6.846, 2.062], [0.206, 2.414, 1.875], [2.525, 8.86, 3.379], [5.102, 1.467, 9.123], [1.505, 4.614, 5.721], [2.275, 7.79, 7.153], [4.502, 4.424, 2.716], [7.61, 8.407, 0.277], [2.372, 1.138, 2.035], [9.575, 4.676, 4.639], [10.233, 8.857, 7.731], [0.104, 1.125, 7.088], [7.785, 5.348, 7.297], [4.948, 10.196, 2.825], [5.441, 6.853, 6.726], [3.92, 8.634, 5.291], [0.122, 6.758, 1.124], [0.647, 0.408, 3.624], [5.14, 7.52, 0.854], [10.058, 6.815, 6.052]], "Si": [[5.484, 4.803, 9.434], [7.958, 9.804, 1.108], [9.784, 6.383, 4.531], [4.678, 4.796, 4.324], [7.86, 9.418, 6.193], [1.483, 9.207, 7.355], [4.72, 3.771, 1.282], [2.54, 9.173, 10.102], [4.543, 2.097, 5.054], [2.81, 9.765, 4.752], [6.171, 9.38, 3.551], [0.178, 0.573, 5.305], [0.049, 3.759, 5.802], [4.444, 2.35, 8.002], [0.024, 5.728, 10.21], [6.815, 6.637, 7.501], [6.626, 7.144, 0.363], [3.758, 6.662, 0.592], [9.556, 7.394, 7.48], [7.029, 3.434, 4.17], [3.937, 0.673, 1.74], [1.982, 5.273, 4.168]]}}, "run_times": ["melt and quench on the learned potential PET-MAD-S 1.6 (with VASP's single points, to correct its pressure), 6 runs (97 to 102 atoms): 4,289 to 6,555 s each on 4 vCPUs (AMD EPYC).", "r²SCAN+rVV10 relaxation in VASP, 6 runs (97 to 102 atoms): 188 to 352 s each on 16 vCPUs (AMD EPYC).", "r²SCAN response to a field in VASP, 4 runs (97 to 100 atoms): 546 to 1,167 s each on 16 vCPUs (AMD EPYC, Intel Xeon).", "r²SCAN+rVV10 force constants in VASP, 4 runs (97 to 100 atoms): 307 to 360 s each on 16 vCPUs (AMD EPYC, Intel Xeon).", "r²SCAN+rVV10 elastic constants in VASP, 6 runs (97 to 102 atoms): 430 to 936 s each on 16 vCPUs (AMD EPYC, Intel Xeon).", "HSE06 levels in VASP, 4 runs (97 to 100 atoms): 88 to 145 s each on 16 vCPUs (AMD EPYC).", "r²SCAN optical spectrum in VASP, 4 runs (97 to 100 atoms): 274 to 491 s each on 16 vCPUs (AMD EPYC, Intel Xeon)."]}